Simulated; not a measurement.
{"formula": "Pd4CuZn3", "space_group": "I4/mmm", "property": "electric field gradients and quadrupole couplings", "method": {"name": "r²SCAN", "program": "dft", "known_error": "In our tests on 74 crystals, 83 quadrupole couplings of various elements lay typically 10% from the measured ones, and within 25% four times in five, though small ones can be far off."}, "caution": "Some of these results are doubtful; see the notes after them.", "structure": {"cell": {"a": 4.312, "c": 11.792}, "sites": [["Pd", "8g", 0, 0.5, 0.1249], ["Cu", "2a", 0, 0, 0], ["Zn", "2b", 0, 0, 0.5], ["Zn", "4e", 0, 0, 0.2477]], "relaxed_in": "r²SCAN", "starting_structure": "a calculated one from the Alexandria database"}, "values": {"sites": null}, "ground_state": {"method": "r²SCAN", "program": "dft", "energy_above_hull_meV_per_atom": 4, "magnetic_order": "none"}, "notes_on_the_results": {"notes": ["The gradients are for atoms at rest. Vzz is the tensor's principal value of largest size, in 10²¹ V/m², and η its asymmetry. C_Q is the size of eQVzz/h, for ⁶³Cu, which has spin 3/2 and Q = −220 mb (Stone, IAEA, INDC(NDS)-0833, 2021). A site's number counts its element's sites in the structure's order. None is given as a value, since a gradient at Cu didn't settle.", "The gradient at Cu didn't settle, since its Vzz of about +0.15 changes by 0.04 on a coarser mesh of k-points.", "Vzz at other sites: Pd +1.85, Zn1 +0.71, Zn2 +0.27. Vzz at Zn2 is unsure, since it changes much with the k-points.", "At another element's site that isn't called unsure, a coarser mesh of k-points may change the gradient by up to a quarter, or by 0.04 × 10²¹ V/m² where it is small."]}, "run_times": {"this_property": ["r²SCAN single point with electric field gradients (8 atoms, 4,000 k-points): 23 s on 16 vCPUs (AMD EPYC).", "r²SCAN single point with electric field gradients (8 atoms, 1,728 k-points): 41 s on 4 vCPUs (AMD EPYC).", "Together these used 8.9 vCPU-minutes."]}}